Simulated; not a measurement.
{"formula": "CaAl4O7", "space_group": "Pmn2_1", "property": "lattice thermal conductivity", "of": {"temperature_K": 300}, "method": {"name": "harmonic phonons by finite displacements in r²SCAN", "program": "Our DFT code for the forces and phonopy 4.13 for the interpolation, with our own scripts for the force constants and sums", "known_error": "In our tests of r²SCAN, 11 of 136 crystals with a measured structure had an imaginary mode, and in 7 crystals whose lowest mode was at 20i to 73i cm⁻¹, VASP's lay within 9 cm⁻¹ of it."}, "notes": ["Wavevectors q are in the reciprocal axes of the conventional cell.", "The remaining notes are on the crystal's structure and ground state.", "The gap in r²SCAN is typically 20 to 30% too narrow, by our tests."], "caution": "Some of these results are doubtful; see the notes after them.", "structure": {"cell": {"a": 12.684, "b": 5.12, "c": 4.906}, "sites": [["Ca", "2a", 0, 0.1583, 0], ["Al", "4b", 0.1191, 0.6723, 0.3609], ["Al", "4b", 0.2487, 0.1747, 0.3476], ["O", "2a", 0, 0.7952, 0.2428], ["O", "4b", 0.1323, 0.3427, 0.2716], ["O", "4b", 0.1339, 0.7286, 0.706], ["O", "4b", 0.2233, 0.8588, 0.2026]], "relaxed_in": "r²SCAN", "starting_structure": "a calculated one from the Alexandria database"}, "values": {"conductivity_W_per_m_K": null}, "ground_state": {"method": "r²SCAN", "program": "our DFT code", "energy_above_hull_meV_per_atom": 113, "magnetic_order": "none"}, "notes_on_the_results": {"notes": ["No conductivity was calculated, since the Boltzmann equation needs every phonon to be real.", "There are imaginary modes at 2 of the 8 wavevectors that were calculated. The lowest calculated mode is 55i cm⁻¹ at q = (1/2, 0, 1/2). It has 45% of its kinetic energy on Ca, 43% on O and 12% on Al. Ca moves furthest. So the crystal would distort at 0 K, unless zero-point motion prevents it. Heat can make such a structure stable, which harmonic phonons can't show.", "The remaining notes are on the crystal's structure and ground state.", "Another structure of this formula, a measured one (COD 3500014) in space group C2/c, lies 110 meV per atom below the crystal."]}, "run_times": {"this_property": ["Our DFT code, r²SCAN single point (24 atoms, 64 k-points): 18 s on 4 vCPUs (Intel Xeon).", "Our DFT code, r²SCAN single point, 169 runs: from 5 s (24 atoms, 64 k-points) to 52 s (48 atoms, 32 k-points) on 16 vCPUs, summing to 61 min.", "Our DFT code, r²SCAN DFPT permittivity and Born charges with their ground state (24 atoms, 32 k-points, further k-points of its own for the field's response): 14 s on 16 vCPUs (AMD EPYC).", "phonopy, phonon spectrum and thermal properties from given force constants (24 atoms): 6 s on 4 vCPUs (AMD EPYC).", "phonopy, phonon density of states from given force constants (24 atoms): 3 s on 4 vCPUs (AMD EPYC).", "Together these used 16 vCPU-hours."]}}